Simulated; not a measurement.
{"formula": "Cd2OS", "space_group": "I-42d", "property": "elastic stiffness", "method": {"name": "r²SCAN, from the stresses under strains of about 1% with the atoms relaxed, at 0 K", "program": "dft", "known_error": "In our tests of r²SCAN on semiconductors and insulators without moments, the bulk modulus was typically 6% from the measured one (167 crystals), and the shear modulus 4%, mostly too high (57)."}, "notes": ["The constants are the independent ones, in Voigt's notation, with x along a and y in the plane of a and b.", "The first three moduli are a polycrystal's, as Hill's means of Reuss's and Voigt's bounds, and they give the sound speeds and the Debye temperature. The hydrostatic bulk modulus is a single crystal's, in the limit of zero pressure. The minimum conductivity is Cahill's estimate of what vibrations alone would carry in the same solid fully disordered, at high temperature, and isn't the crystal's.", "An elastically stable crystal can still have unstable vibrations.", "The remaining notes are on the crystal's structure and ground state.", "The gap of an oxide of Zn, Cd, In or tetravalent Sn in r²SCAN is often half the real one."], "caution": "Some of these results are doubtful; see the notes after them.", "values": {"bulk_modulus_GPa": 81.2, "shear_modulus_GPa": 16.5, "young_modulus_GPa": 46.3, "poisson_ratio": 0.41, "elastically_stable": true, "elastic_constants_GPa": {"C11": 91.7, "C12": 75.6, "C13": 76.1, "C33": 91.7, "C44": 29.4, "C66": 21.9}, "density_g_per_cm3": 5.59, "hydrostatic_bulk_modulus_GPa": 81.2, "bulk_modulus_bounds_GPa": [81.2, 81.2], "shear_modulus_bounds_GPa": [13.6, 19.3], "universal_anisotropy_index": 2.1, "bulk_over_shear_modulus": 4.93, "young_moduli_along_x_y_z_GPa": [23.1, 23.1, 22.5], "linear_compressibilities_along_x_y_z_per_TPa": [4.15, 4.15, 4.02], "longitudinal_sound_speed_km_per_s": 4.3, "transverse_sound_speed_km_per_s": 1.72, "mean_sound_speed_km_per_s": 1.94, "debye_temperature_K": 212, "minimum_lattice_thermal_conductivity_W_per_m_K": 0.58}, "structure": {"cell": {"a": 5.477, "c": 10.806}, "sites": [["Cd", "8d", 0.1973, 0.25, 0.125], ["O", "4a", 0, 0, 0], ["S", "4b", 0, 0, 0.5]], "relaxed_in": "r²SCAN", "starting_structure": "a calculated one from the Alexandria database"}, "ground_state": {"method": "r²SCAN", "program": "dft", "energy_above_hull_meV_per_atom": 72, "magnetic_order": "none"}, "notes_on_the_results": {"notes": ["The crystal is so anisotropic that its polycrystal's shear modulus, and what follows from that, is only a rough guide."]}, "run_times": {"this_property": ["r²SCAN relaxation in a fixed cell for the elastic constants, 2 runs (8 atoms, 392 k-points, 4 steps): 20 to 36 s each on 16 vCPUs.", "r²SCAN relaxation in a fixed cell for the elastic constants, 3 runs (8 atoms, 392 k-points): from 14 s (1 step) to 77 s (4 steps) on 4 vCPUs, summing to 2.2 min.", "Together these used 24 vCPU-minutes."]}}